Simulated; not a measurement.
{"formula": "TlAg3F7", "space_group": "Cm", "property": "relaxed structure and formation energy", "method": {"name": "r²SCAN", "program": "our DFT code", "known_error": "On oxides and halides in our tests, it missed measured formation enthalpies by 0.07 eV per atom and volumes by 1% on average. Its competing phases and elements may have used any of our builds. Put on one zero, their energies agreed within 0.13 meV per atom in nine of ten, but about one magnetic run in fifty ended in another state."}, "notes": ["A learned potential took the relaxation's first steps, and DFT finished it. No distortion of lower symmetry was looked for, except any that an order of spins or orbitals brings, so the crystal may be unstable against one.", "The values with spin–orbit coupling rest on a further run, with no atom moved and the spins started along c. All the others leave it out. In our tests on six compounds, our DFT code and VASP differed by 0.01 eV per atom on average in the coupling's effect on the formation energy.", "The hull is built from a list of measured and predicted phases of these elements, in the same method. Most of those were relaxed by a learned potential and then loosely by DFT, which in a few left the potential's cell as it was.", "In our tests the cohesive energies of 22 transition metals missed by 0.4 eV per atom on average, and a compound carries its elements' errors in proportion.", "Without spin–orbit coupling, which lowers free atoms of Tl, Pb, Bi and Po, the cohesive energy is too high.", "The states at the Fermi level are averaged over about 0.1 eV.", "A label such as Ag1 counts that element's sites, in the structure's order.", "The formation energy is relative to hcp Tl, fcc Ag and F₂ molecules.", "Our list of phases has no other structure of this formula, so none was compared.", "Without a U, r²SCAN can turn an insulating oxide or halide with moments into a metal.", "r²SCAN can give a metal moments that are too large, or that the real one lacks, and can choose the wrong order."], "caution": "Some of these results are doubtful; see the notes after them.", "values": {"formation_energy_eV_per_atom": -1.504, "energy_above_hull_meV_per_atom": 34, "cohesive_energy_eV_per_atom": 3.04, "band_gap_eV": 0.0, "states_at_fermi_level_per_eV_per_atom": 0.22, "unenhanced_sommerfeld_coefficient_mJ_per_K2_per_mol_of_atoms": 0.51, "density_g_per_cm3": 6.7, "volume_Å3_per_atom": 14.9, "magnetic_order": "ferromagnetic", "kind_of_order_is_decided_in_this_method": false, "net_moment_μB_per_formula_unit": 1.0, "formation_energy_with_spin_orbit_eV_per_atom": -1.492, "band_gap_with_spin_orbit_eV": 0.0, "states_at_fermi_level_with_spin_orbit_per_eV_per_atom": 0.24, "dimensions_of_bonding": 3, "is_polar": true, "nearest_neighbours_Å": {"Tl–F": 2.2, "Ag–F": 2.24}, "neighbours": {"Tl": "7 F at 2.20 to 2.35 Å", "Ag1": "7 F at 2.30 to 2.60 Å", "Ag2": "7 F at 2.24 to 2.68 Å", "F1": "3 Ag (2 at 2.24 and 1 at 2.60 Å) and 1 Tl at 2.35 Å", "F2 and F5": "1 Tl at 2.20 to 2.28 Å and 3 Ag at 2.25 to 2.54 Å", "F3 and F4": "1 Tl at 2.20 to 2.21 Å and 3 Ag (1 at 2.25 to 2.30 and 2 at 2.58 to 2.68 Å)"}, "shortest_distances_of_other_pairs_Å": {"Tl–Ag": 3.66, "Ag–Ag": 3.69}, "lowest_mixture_of_other_formulas": [{"formula": "TlAg2F5", "space_group": "Pnma", "share_of_atoms": 0.727, "formation_energy_eV_per_atom": -1.617, "structure_is_from": "Alexandria"}, {"formula": "AgF2", "space_group": "Pbca", "share_of_atoms": 0.273, "formation_energy_eV_per_atom": -1.328, "structure_is_from": "the Materials Project"}], "energy_above_that_mixture_meV_per_atom": 34}, "structure": {"cell": {"a": 8.038, "b": 7.668, "c": 6.673, "beta": 127.16}, "sites": [["Tl", "2a", 0, 0, 0], ["Ag", "2a", 0.4961, 0, 0.0416], ["Ag", "4b", 0.4872, 0.2408, 0.5308], ["F", "2a", 0.0909, 0, 0.7247], ["F", "2a", 0.3556, 0, 0.2656], ["F", "2a", 0.6765, 0, 0.8744], ["F", "4b", 0.073, 0.2067, 0.272], ["F", "4b", 0.3807, 0.2594, 0.7737]], "relaxed_in": "r²SCAN", "before_relaxation": {"source": "a calculated one from the Alexandria database", "space_group": "Cm", "cell": {"a": 8.198, "b": 7.798, "c": 6.744, "beta": 125.87}, "sites": [["Tl", "2a", 0, 0, 0], ["Ag", "2a", 0.4879, 0, 0.0319], ["Ag", "4b", 0.4897, 0.2408, 0.5296], ["F", "2a", 0.0955, 0, 0.7303], ["F", "2a", 0.3534, 0, 0.2618], ["F", "2a", 0.6829, 0, 0.888], ["F", "4b", 0.0736, 0.2106, 0.2662], ["F", "4b", 0.3786, 0.261, 0.769]]}}, "notes_on_the_results": {"notes": ["Through its 7 F, Tl shares edges with 9 Ag, and corners with 3 Ag. Through its 7 F, each Ag shares edges with 3 Tl and 6 Ag, and corners with 1 Tl and 2 Ag.", "The magnetic order is undecided, since the lowest states are too close to rank with confidence.", "Any gap is under 0.05 eV. Its Fermi level lies about 0.2 eV below a gap of about 0.6 eV, with 1 hole between them for every 11 atoms."]}, "run_times": {"relaxation_and_ground_state": ["The learned potential PET-MAD, first guess at the structure, which DFT may not use (11 atoms): 16 s on 4 vCPUs (AMD EPYC).", "Our DFT code, r²SCAN single point, 7 runs (spin-polarised): from 6 s (11 atoms, 60 k-points) to 43 s (22 atoms, 288 k-points) on 16 vCPUs, summing to 2.2 min.", "Our DFT code, r²SCAN single point, 12 runs (light settings): from 17 s (11 atoms, 175 k-points, spin-polarised) to 64 s (22 atoms, 90 k-points, spin-polarised) on 4 vCPUs, summing to 7.2 min.", "Our DFT code, r²SCAN single point, 3 runs (spin-polarised): from 4 s (11 atoms, 576 k-points) to 8 s (44 atoms, 144 k-points) on one H100 GPU, summing to 15 s.", "Our DFT code, r²SCAN relaxation (11 atoms, 245 k-points, spin-polarised, 6 steps): 61 s on 4 vCPUs (AMD EPYC 9R45).", "Our DFT code, r²SCAN single point with band energies (11 atoms, 576 k-points, bands at 382 k-points, spin-polarised): 39 s on 16 vCPUs (AMD EPYC).", "Our DFT code, r²SCAN single point with band energies (11 atoms, 576 k-points, bands at 27 k-points, spin-polarised): 1.8 min on 4 vCPUs (Intel Xeon 6975P-C).", "Our DFT code, r²SCAN single point with density of states (11 atoms, 128 k-points, 1,024-point k-mesh for the density of states, spin-polarised): 8 s on one H100 GPU.", "Our DFT code, r²SCAN+SOC single point with density of states (11 atoms, 128 k-points, 1,024-point k-mesh for the density of states): 78 s on 16 vCPUs (AMD EPYC).", "Together these used 1.8 vCPU-hours and 23 s of an H100."]}}